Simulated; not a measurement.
{"material": "amorphous SiO₂/largely crystalline HfO₂ with an oxide layer of 50% Cs and 50% Nb", "family": "dipole layers between amorphous silica and largely crystalline hafnia", "design": {"dopant": "Cs", "codopant": "Nb", "share": 50}, "added_cations_1e14_per_cm2": {"Cs": 3.63, "Nb": 3.63}, "method": "Learned potentials made this structure. NEP89 quenched the two films, and PET-MAD relaxed them, and then, with every mass set to 25 u, melted the middle of the stack at 5000 K, held it at 3200 K for 4.5 ps, cooled it to 1400 K in 9 ps and then to 100 K, and relaxed it. r²SCAN at 500 eV (PAW, Γ point, dipole correction) then relaxed it for up to 12 steps, towards 0.12 eV/Å. Atoms tagged 0 stayed where the potentials put them, and those tagged 2 moved as one body. The undoped stacks' and crystalline oxides' values were calculated beforehand in the DFT code, with the same PAW files. A threshold shift is the vacuum step of a blank, which is the same stack with a layer of HfO₂, less this stack's.", "check_against_measurements": "This method missed its check: for six elements, differences between mean shifts were 0.32 V off, where 0.25 was allowed and predicting no change gives 0.44. That supports a large change's direction, and not its size. The other quantities are unchecked. No measured shift was compared for Cs. No measured shift was compared for Nb.", "limits": "There is no silicon channel, gate metal or fixed charge, and the layer was put at the interface by hand. The potentials have no explicit long-range electrostatics. PET-MAD's energies favour large dipoles more than r²SCAN's do, so it probably exaggerates differences between layers. The slab's free faces can set its gap. The melt's height is fixed by an assumed volume for each oxide, which the added thickness mostly repeats.", "note": "This is one small glass. Its step scatters from glass to glass by 0.6 to 1.2 V, depending on the layer, so only the mean of many is a prediction. A state's shares are as the DFT code divides it among the atoms, and another division would give other shares.", "zero_of_the_shifts": "The blank only adds HfO₂ to HfO₂, which should shift nothing, yet its vacuum step lies 0.26 ± 0.05 V from that of the stack with no layer, for an unknown cause. So the zero of these shifts is unsure by about that much, and those from the blank were mostly more negative than the measured ones.", "threshold_shift_of_all_cells_V": {"mean": -1.12, "standard_error": 0.103, "cells": 126, "mean_from_the_stack_with_no_layer": -0.86}, "r2SCAN": {"vacuum_step_hafnia_less_silica_eV": -0.579, "slab_gap_eV": 3.611, "highest_filled_state_shares": {"O": 0.93, "Si": 0.05, "Hf": 0.0, "Nb": 0.0, "Cs": 0.02}, "lowest_empty_state_shares": {"O": 0.3, "Si": 0.01, "Hf": 0.05, "Nb": 0.64, "Cs": 0.0}, "threshold_shift_V": -0.844, "largest_force_left_eV_per_angstrom": 0.079, "dopants": {"Cs": {"effective_coordination_number": 4.98, "oxygen_bond_angstrom": 3.139, "share_of_its_oxygens_on_Si": 0.68, "share_of_its_oxygens_on_Hf": 0.16}, "Nb": {"effective_coordination_number": 4.14, "oxygen_bond_angstrom": 1.899, "share_of_its_oxygens_on_Si": 0.17, "share_of_its_oxygens_on_Hf": 0.56}}, "Si_O_Si_bridges": 45, "oxygens_on_one_Si": 6, "O_O_bonds": 0}, "structure_from_the_learned_potentials": {"cell_angstrom": [10.5, 10.5, 30.0], "elements": "O O Si O O O O O O Si Si O Si Si Si O O O Si O O O Si O O O Si Si O O Si O O O Si O Si O O Si O O O O O Si O Si O Si Si O O Si Si Si O O O O O Si O O O O Si Si O O O O Hf Hf O Hf O O Hf O Hf O O Hf Hf O Hf O Hf O O O O O O Hf O O O O O Hf O Hf O O Hf Hf O O Hf O O O O O O O O O Hf O O O O Hf O O Hf Hf Hf O O Hf O Hf Hf O O O O O Hf O Nb Nb O O O Cs O Cs O O Nb O O O Cs O O Cs Nb O", "tags": "10000100011111010100010000011110100100011101110110011100100100010010101011121212111122212122221111112211112121212221212212112212111122222222112211111111111111111111", "positions_angstrom": [[5.204, 4.232, 10.065], [2.27, 1.735, 8.331], [4.449, 5.534, 6.134], [8.019, 7.15, 5.141], [8.524, 3.012, 6.366], [10.341, 5.318, 10.368], [5.318, 6.712, 5.393], [0.569, 9.319, 8.581], [6.514, 10.289, 7.631], [2.902, 0.79, 9.457], [2.496, 8.025, 11.858], [5.85, 8.402, 9.654], [10.04, 2.207, 12.643], [1.942, 0.414, 12.178], [6.81, 8.898, 8.449], [10.108, 2.837, 14.151], [5.598, 1.404, 5.768], [8.338, 9.061, 9.095], [6.651, 0.181, 6.033], [6.735, 7.722, 7.339], [9.37, 0.597, 7.785], [4.148, 1.516, 10.181], [8.494, 4.187, 7.478], [1.124, 5.967, 8.257], [9.398, 8.479, 6.832], [2.342, 7.92, 7.11], [1.857, 1.486, 6.744], [9.569, 3.854, 10.188], [3.864, 3.656, 12.034], [2.246, 5.709, 15.366], [7.348, 2.976, 12.17], [7.057, 4.287, 8.179], [2.521, 6.974, 13.091], [2.818, 5.676, 6.04], [5.484, 4.293, 8.523], [3.92, 7.833, 15.198], [4.62, 2.615, 6.266], [8.17, 0.663, 5.596], [8.886, 5.684, 7.062], [5.352, 7.888, 11.164], [1.776, 9.339, 12.497], [4.704, 6.334, 11.289], [1.88, 10.378, 6.512], [3.898, 8.659, 11.364], [10.467, 2.954, 11.246], [1.29, 5.919, 9.879], [4.791, 5.529, 7.729], [2.478, 7.199, 14.722], [6.448, 8.171, 12.238], [1.972, 9.331, 7.745], [1.638, 6.504, 6.79], [8.054, 3.676, 10.784], [8.479, 1.752, 12.465], [4.049, 4.906, 10.972], [9.27, 1.555, 6.462], [6.573, 7.714, 5.719], [1.577, 7.346, 10.66], [0.367, 1.914, 6.185], [4.869, 4.063, 5.534], [5.958, 2.026, 11.955], [4.868, 2.918, 7.868], [9.285, 6.987, 6.18], [3.149, 9.836, 8.737], [7.095, 3.995, 13.319], [9.59, 3.572, 8.506], [6.321, 9.27, 5.247], [4.365, 2.116, 11.677], [9.541, 9.507, 8.088], [1.779, 0.599, 10.595], [3.066, 2.214, 5.946], [2.594, 5.022, 10.254], [0.346, 6.641, 5.788], [4.948, 4.379, 20.691], [8.42, 4.417, 20.654], [10.05, 0.629, 21.092], [3.114, 0.743, 23.322], [6.607, 0.551, 21.187], [8.363, 9.835, 22.843], [4.259, 8.245, 17.128], [6.612, 7.43, 24.856], [9.939, 1.676, 19.181], [3.15, 3.311, 20.559], [10.133, 5.747, 21.193], [6.634, 1.884, 19.553], [10.113, 5.991, 23.333], [3.109, 4.617, 24.807], [8.367, 3.326, 24.429], [8.282, 3.018, 19.106], [4.865, 8.578, 24.427], [6.525, 8.539, 20.708], [1.365, 7.107, 23.041], [4.862, 1.862, 23.036], [4.864, 7.109, 23.038], [3.111, 9.867, 24.79], [8.469, 8.25, 19.144], [8.331, 9.639, 20.65], [5.121, 3.185, 18.909], [2.588, 9.501, 17.171], [0.593, 0.986, 12.841], [10.036, 8.614, 21.047], [10.112, 7.429, 24.856], [3.114, 5.99, 23.333], [4.88, 0.727, 19.216], [1.445, 4.299, 20.814], [6.107, 7.654, 17.508], [10.304, 3.246, 20.5], [6.612, 5.993, 23.33], [4.898, 9.875, 20.691], [10.117, 2.176, 24.849], [3.67, 1.525, 16.928], [8.364, 8.581, 24.428], [4.967, 5.902, 19.404], [8.368, 4.585, 22.85], [1.368, 1.861, 23.031], [1.359, 9.832, 22.843], [4.221, 8.535, 19.322], [6.616, 9.873, 24.799], [1.65, 8.123, 20.022], [4.869, 9.834, 22.844], [10.118, 4.619, 24.807], [1.223, 10.006, 20.573], [3.113, 2.173, 24.856], [6.743, 5.747, 21.168], [1.7, 1.376, 19.313], [4.859, 4.583, 22.85], [4.863, 3.326, 24.431], [0.351, 7.405, 17.613], [6.614, 4.62, 24.801], [3.121, 6.865, 19.614], [6.779, 7.041, 19.344], [10.159, 7.18, 19.623], [3.112, 5.744, 21.272], [8.362, 7.11, 23.039], [10.115, 0.742, 23.323], [6.613, 2.179, 24.852], [1.364, 8.576, 24.427], [6.613, 0.744, 23.324], [3.116, 7.427, 24.859], [10.113, 9.871, 24.798], [8.365, 1.861, 23.036], [1.358, 5.619, 19.231], [3.146, 6.726, 17.602], [1.366, 3.325, 24.429], [1.364, 4.581, 22.848], [9.646, 1.648, 15.673], [0.81, 9.146, 16.929], [3.079, 0.099, 21.229], [10.334, 2.161, 17.283], [2.478, 3.763, 17.694], [8.098, 5.693, 15.401], [8.446, 5.799, 19.19], [9.25, 8.444, 11.973], [8.197, 0.53, 19.151], [0.22, 10.004, 18.598], [1.523, 5.287, 17.149], [10.424, 4.763, 16.739], [1.262, 8.144, 15.21], [3.367, 1.153, 12.628], [4.622, 3.719, 15.097], [7.903, 1.608, 15.823], [10.245, 10.334, 15.762], [5.966, 10.198, 14.191], [3.364, 2.115, 18.538], [6.634, 3.232, 21.029]]}, "structure_after_r2SCAN": {"cell_angstrom": [10.5, 10.5, 30.0], "elements": "O O Si O O O O O O Si Si O Si Si Si O O O Si O O O Si O O O Si Si O O Si O O O Si O Si O O Si O O O O O Si O Si O Si Si O O Si Si Si O O O O O Si O O O O Si Si O O O O Hf Hf O Hf O O Hf O Hf O O Hf Hf O Hf O Hf O O O O O O Hf O O O O O Hf O Hf O O Hf Hf O O Hf O O O O O O O O O Hf O O O O Hf O O Hf Hf Hf O O Hf O Hf Hf O O O O O Hf O Nb Nb O O O Cs O Cs O O Nb O O O Cs O O Cs Nb O", "tags": "10000100011111010100010000011110100100011101110110011100100100010010101011121212111122212122221111112211112121212221212212112212111122222222112211111111111111111111", "positions_angstrom": [[5.191, 4.249, 10.059], [2.27, 1.735, 8.331], [4.449, 5.534, 6.134], [8.019, 7.15, 5.141], [8.524, 3.012, 6.366], [10.343, 5.332, 10.36], [5.318, 6.712, 5.393], [0.569, 9.319, 8.581], [6.514, 10.289, 7.631], [2.906, 0.792, 9.458], [2.462, 8.051, 11.798], [5.862, 8.398, 9.654], [10.037, 2.237, 12.597], [1.931, 0.44, 12.166], [6.81, 8.898, 8.449], [10.098, 2.914, 14.069], [5.598, 1.404, 5.768], [8.338, 9.061, 9.087], [6.651, 0.181, 6.033], [6.735, 7.722, 7.339], [9.37, 0.597, 7.785], [4.147, 1.527, 10.179], [8.494, 4.187, 7.478], [1.124, 5.967, 8.257], [9.398, 8.479, 6.832], [2.342, 7.92, 7.11], [1.857, 1.486, 6.744], [9.574, 3.871, 10.175], [3.86, 3.679, 12.033], [2.159, 5.72, 15.245], [7.349, 3.004, 12.149], [7.057, 4.287, 8.179], [2.462, 6.962, 12.988], [2.818, 5.676, 6.04], [5.484, 4.293, 8.523], [3.831, 7.854, 15.075], [4.62, 2.615, 6.266], [8.17, 0.663, 5.596], [8.886, 5.684, 7.062], [5.341, 7.91, 11.165], [1.78, 9.364, 12.469], [4.744, 6.343, 11.306], [1.88, 10.378, 6.512], [3.87, 8.653, 11.291], [10.477, 2.947, 11.19], [1.284, 5.942, 9.876], [4.791, 5.529, 7.729], [2.391, 7.21, 14.617], [6.403, 8.249, 12.258], [1.972, 9.331, 7.745], [1.638, 6.504, 6.79], [8.062, 3.712, 10.771], [8.476, 1.773, 12.416], [4.055, 4.935, 10.983], [9.27, 1.555, 6.462], [6.573, 7.714, 5.719], [1.532, 7.4, 10.594], [0.367, 1.914, 6.185], [4.869, 4.063, 5.534], [5.957, 2.062, 11.929], [4.868, 2.918, 7.868], [9.285, 6.987, 6.18], [3.149, 9.836, 8.737], [7.101, 4.042, 13.28], [9.59, 3.572, 8.506], [6.321, 9.27, 5.247], [4.361, 2.142, 11.673], [9.541, 9.507, 8.088], [1.77, 0.617, 10.581], [3.066, 2.214, 5.946], [2.601, 5.074, 10.266], [0.346, 6.641, 5.788], [4.871, 4.416, 20.538], [8.348, 4.457, 20.505], [9.971, 0.654, 20.945], [3.038, 0.77, 23.172], [6.528, 0.589, 21.036], [8.288, 9.862, 22.693], [4.176, 8.278, 17.002], [6.537, 7.457, 24.706], [9.86, 1.705, 19.052], [3.067, 3.345, 20.393], [10.057, 5.781, 21.044], [6.561, 1.93, 19.412], [10.038, 6.018, 23.183], [3.034, 4.644, 24.656], [8.291, 3.353, 24.279], [8.214, 3.056, 18.969], [4.789, 8.605, 24.277], [6.445, 8.58, 20.556], [1.289, 7.134, 22.89], [4.787, 1.888, 22.886], [4.788, 7.136, 22.888], [3.036, 9.894, 24.64], [8.39, 8.287, 19.004], [8.255, 9.673, 20.505], [5.05, 3.229, 18.764], [2.496, 9.527, 17.027], [0.573, 1.003, 12.816], [9.963, 8.645, 20.908], [10.036, 7.456, 24.706], [3.038, 6.017, 23.183], [4.808, 0.766, 19.072], [1.367, 4.334, 20.67], [6.028, 7.684, 17.356], [10.236, 3.279, 20.357], [6.537, 6.02, 23.18], [4.823, 9.913, 20.54], [10.042, 2.203, 24.699], [3.607, 1.581, 16.784], [8.288, 8.608, 24.278], [4.89, 5.939, 19.252], [8.293, 4.612, 22.7], [1.292, 1.888, 22.881], [1.284, 9.859, 22.692], [4.141, 8.563, 19.18], [6.54, 9.9, 24.649], [1.573, 8.162, 19.866], [4.793, 9.86, 22.694], [10.043, 4.646, 24.657], [1.152, 10.03, 20.441], [3.038, 2.2, 24.706], [6.665, 5.787, 21.012], [1.621, 1.391, 19.172], [4.784, 4.61, 22.7], [4.787, 3.353, 24.281], [0.268, 7.428, 17.47], [6.538, 4.646, 24.651], [3.035, 6.895, 19.466], [6.701, 7.08, 19.206], [10.081, 7.222, 19.479], [3.04, 5.774, 21.122], [8.287, 7.137, 22.889], [10.04, 0.768, 23.173], [6.538, 2.206, 24.702], [1.288, 8.603, 24.277], [6.538, 0.771, 23.174], [3.04, 7.454, 24.709], [10.037, 9.898, 24.648], [8.289, 1.888, 22.886], [1.281, 5.658, 19.092], [3.066, 6.754, 17.46], [1.291, 3.352, 24.279], [1.288, 4.608, 22.698], [9.583, 1.682, 15.555], [0.716, 9.175, 16.796], [3.008, 0.126, 21.082], [10.272, 2.19, 17.155], [2.399, 3.786, 17.58], [8.146, 5.929, 15.263], [8.363, 5.832, 19.039], [9.223, 8.558, 12.064], [8.119, 0.565, 19.008], [0.129, 10.022, 18.459], [1.438, 5.302, 17.024], [10.337, 4.775, 16.63], [1.166, 8.158, 15.069], [3.358, 1.172, 12.608], [4.749, 3.918, 15.255], [7.842, 1.651, 15.703], [10.138, 10.349, 15.624], [5.902, 10.294, 14.209], [3.287, 2.14, 18.405], [6.558, 3.274, 20.887]]}, "run_times": ["melt and quench of 2 cells with the learned potential PET-MAD, 64 runs (164 atoms): 2,175 to 7,073 s each on 4 vCPUs (AMD EPYC, Intel Xeon).", "r²SCAN relaxation, 127 runs (164 atoms): 113 to 1,420 s each on 16 vCPUs (AMD EPYC, Intel Xeon).", "HSE06 single point, 4 runs (164 atoms): 481 to 994 s each on 16 vCPUs (AMD EPYC, Intel Xeon)."]}